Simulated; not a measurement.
{"formula": "LuZn2", "space_group": "Imma", "property": "surface energy and work function", "of": {"face": "(1 0 1)", "termination": "2 Zn, with Lu at 1.16 Å beneath it as cut"}, "method": {"name": "r²SCAN on a slab", "program": "dft", "known_error": "In our r²SCAN tests, work functions were 0.2 eV too low on average and up to 0.7 (37 faces of 16 crystals), and five elements' mean surface energies within 21% of measurement; compounds' are untested."}, "notes": ["The surface stress is rough: in our test on one face of a metal, it went from 0.8 to 1.9 N/m with the mesh and the thickness.", "The cut breaks 27.1 Lu–Zn (2.98 to 3.12 Å) and 13.6 Zn–Zn (2.51 to 2.54 Å) bonds per nm², for the two new faces together.", "The slab is bare and stoichiometric. A learned potential (PET-OMat) chose its cut and starting positions, from which r²SCAN relaxed it. A reconstruction may have been missed, and no other thickness was tried."], "values": {"surface_energy_J_per_m2": 1.62, "work_function_eV": 4.61, "tensile_surface_stress_averaged_over_directions_N_per_m": 1.1, "outer_atoms_move_out_from_slab_middle_A": {"Zn": 0.0}}, "structure": {"cell": {"a": 4.355, "b": 6.825, "c": 7.47}, "sites": [["Lu", "4e", 0, 0.25, 0.027], ["Zn", "8h", 0, 0.0391, 0.6659]], "relaxed_in": "r²SCAN", "starting_structure": "a calculated one from the Materials Project", "slab": {"atoms": 24, "thickness_A": 15.0, "surface_cell": {"a": 5.51, "b": 5.51, "gamma": 103.4}}}, "ground_state": {"method": "r²SCAN", "program": "dft", "energy_above_hull_meV_per_atom": 0, "magnetic_order": "none"}, "notes_on_the_results": {"notes": ["Another cut of this face gives 1.6 J/m², as the mean of its two sides."]}, "run_times": {"this_property": ["The learned potential PET-OMat, first guess at the structure, which DFT may not use (6 atoms): 10 s on 4 vCPUs (AMD EPYC).", "The learned potential PET-OMat, screening and relaxations of candidate slabs, 3 runs (at most 112 atoms): from 50 s (1 face) to 2.2 min (12 faces) on 16 vCPUs, summing to 4.1 min.", "r²SCAN relaxation in a fixed cell, 4 runs (cell with vacuum, 4 steps): from 22 s (18 atoms, 81 k-points) to 57 s (24 atoms, 49 k-points) on 16 vCPUs (AMD EPYC), summing to 2.2 min.", "r²SCAN single point, 7 runs: from 11 s (6 atoms, 13×13×13 k-mesh) to 54 s (24 atoms, 100 k-points, cell with vacuum) on 16 vCPUs (AMD EPYC), summing to 3.4 min.", "Together these used 2.6 vCPU-hours.", "These runs were for 4 cuts of its faces together."]}}